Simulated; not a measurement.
{"formula": "SrPdSn2", "space_group": "Cmcm", "property": "electric field gradients and quadrupole couplings", "method": {"name": "r²SCAN", "program": "our DFT code", "known_error": "In our tests on 74 crystals, 83 quadrupole couplings of various elements lay typically 10% from the measured ones, and within 25% four times in five, though small ones can be far off."}, "notes": ["The gradients are for atoms at rest. Vzz is the tensor's principal value of largest size. A coupling is the size of eQVzz/h, for the isotope's tabulated quadrupole moment Q (Stone, IAEA, INDC(NDS)-0833, 2021).", "Spin–orbit coupling is left out, which can move the gradients at and beside Sn. In our tests it moved some heavy elements' by next to nothing, and Bi's in Bi₂Se₃ by over half.", "The gradient at Pd is what is left of large parts that cancel. In our repeats of gradients over 0.3 × 10²¹ V/m² that passed our other checks, our DFT code's and VASP's sizes differed by over a quarter at 3 of 36 sites of Pd and 12 of 55 of Pt."], "caution": "Some of these results are doubtful; see the notes after them.", "values": {"sites": {"Sr": {"Vzz_1e21_V_per_m2": -3.4, "asymmetry": 0.84, "isotope": "87Sr", "quadrupole_coupling_size_MHz": 25.1, "highest_NQR_line_MHz": 3.93}, "Pd": {"Vzz_1e21_V_per_m2": -3.08, "asymmetry": 0.42, "Vzz_axis": "along a", "isotope": "105Pd", "quadrupole_coupling_size_MHz": 49.1, "highest_NQR_line_MHz": 14.3}, "Sn": {"Vzz_1e21_V_per_m2": 11.4, "asymmetry": 0.37}}}, "structure": {"cell": {"a": 4.444, "b": 12.043, "c": 7.619}, "sites": [["Sr", "4c", 0, 0.061, 0.25], ["Pd", "4c", 0, 0.79, 0.25], ["Sn", "8f", 0, 0.3454, 0.05]], "relaxed_in": "r²SCAN", "starting_structure": "a calculated one from the Alexandria database"}, "ground_state": {"method": "r²SCAN", "program": "our DFT code", "energy_above_hull_meV_per_atom": 9, "magnetic_order": "none"}, "notes_on_the_results": {"notes": ["At Pd, a coarser mesh of k-points changes the gradient by 7%.", "By Löwdin's projections, Pd's d orbitals hold 9.35 electrons, and dxy + dx²−y² − (dxz + dyz)/2 − dz² is +0.03, with z along the axis of Vzz. These counts move charge from anions to cations, so they compare only between sites with like neighbours, and to about 0.03 electron. A positive imbalance makes Vzz more positive, but uneven p orbitals, which aren't counted, often outweigh it.", "At Sr and Sn, a coarser mesh of k-points may change the gradient by up to a quarter, or by 0.04 × 10²¹ V/m² where it is small.", "Where the asymmetry is near 1, Vzz's sign and axis say little.", "The remaining notes are on the crystal's structure and ground state.", "The crystal lies 9 meV per atom above another structure of this formula, one built by analogy with a form of SrNiSn₂, in space group Cmcm too but with its atoms arranged differently."]}, "run_times": {"this_property": ["Our DFT code, r²SCAN single point with electric field gradients, 2 runs (8 atoms): 13 s (960 k-points) and 26 s (2,100 k-points) on 16 vCPUs (AMD EPYC).", "Our DFT code, r²SCAN single point (8 atoms, 480 k-points): 39 s on 4 vCPUs (AMD EPYC).", "Together these used 13 vCPU-minutes."]}}